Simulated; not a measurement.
{"formula": "C22H24N2O6", "space_group": "P-1", "property": "Bader charges", "method": {"name": "r²SCAN+rVV10, with Bader's analysis of the density", "program": "our DFT code", "known_error": "In our tests on over 100 crystals, our DFT code's and VASP's mean charges of an element differed by 0.01 e in the median, and by about 0.3 e at most, in perchlorates, where our DFT code's match a calculation with all the electrons."}, "notes": ["Sites are numbered by element in the order of the structure's list, and are given only where an element's atoms differ by 0.05 e or more.", "A Bader charge is not an oxidation state: in a salt it's usually smaller, and in an alloy it also counts how the atoms share the space.", "Our own script averages the atoms' charges, and gives any maximum of the density on a bond between two like atoms of a non-metal or metalloid to those atoms."], "caution": "The crystal's structure or ground state is in some doubt; see the notes after the results.", "values": {"mean_charges_e": {"C": 0.37, "H": 0.06, "O": -1.19, "N": -1.26}, "charges_of_unlike_sites_e": {"C1": 0.36, "C2": 0.01, "C3": 0.0, "C4": 0.01, "C5": 0.02, "C6": 1.47, "C7": 1.48, "C8": 0.02, "C9": 0.69, "C10": 0.02, "C11": 0.01, "H1": 0.01, "H2": 0.05, "H3": -0.01, "H4": 0.0, "H5": -0.01, "H6": -0.01, "H7": 0.03, "H8": -0.01, "H9": 0.05, "H10": 0.64, "H11": 0.02, "H12": -0.01}, "mean_basin_volumes_Å3": {"C": 7.7, "H": 6.0, "O": 16.9, "N": 11.4}}, "structure": {"cell": {"a": 4.972, "b": 5.245, "c": 17.229, "alpha": 93.62, "beta": 89.08, "gamma": 102.09}, "sites": [["C", "2i", 0.0255, 0.3153, 0.2693], ["C", "2i", 0.0837, 0.8329, 0.9436], ["C", "2i", 0.0952, 1.0062, 0.0725], ["C", "2i", 0.1051, 0.9156, 0.683], ["C", "2i", 0.1133, 0.8282, 0.597], ["C", "2i", 0.1268, 0.6836, 0.87], ["C", "2i", 0.1695, 0.0479, 0.1548], ["C", "2i", 0.1718, 0.3021, 0.4334], ["C", "2i", 0.1865, 0.8333, 0.0186], ["C", "2i", 0.2971, 0.5325, 0.3854], ["C", "2i", 0.3114, 0.4459, 0.2994], ["H", "2i", 0.0183, 0.9345, 0.3088], ["H", "2i", 0.1056, 0.5404, 0.7277], ["H", "2i", 0.1605, 0.3661, 0.4947], ["H", "2i", 0.2032, 0.9943, 0.563], ["H", "2i", 0.1714, 0.6815, 0.3928], ["H", "2i", 0.249, 0.6886, 0.5892], ["H", "2i", 0.3112, 0.0012, 0.7052], ["H", "2i", 0.3047, 0.1591, 0.4298], ["H", "2i", 0.3976, 0.6096, 0.2645], ["H", "2i", 0.4123, 0.7132, 0.0905], ["H", "2i", 0.4442, 0.3044, 0.2922], ["H", "2i", 0.5027, 0.6261, 0.4065], ["O", "2i", 0.2649, 0.52, 0.8576], ["O", "2i", 0.3258, 0.9395, 0.1883], ["O", "2i", 0.3568, 0.6803, 0.036], ["N", "2i", 0.0307, 0.2325, 0.1868]], "relaxed_in": "r²SCAN+rVV10", "starting_structure": "a measured one from the Crystallography Open Database"}, "ground_state": {"method": "r²SCAN+rVV10", "program": "our DFT code", "energy_above_hull_meV_per_atom": 147, "magnetic_order": "none"}, "notes_on_the_results": {"notes": ["The remaining notes are on the crystal's structure and ground state.", "Its volume ends 5% smaller than in the measured structure from which it began. The calculation leaves out thermal and zero-point expansion.", "In our tests on crystals of molecules, so narrow a gap in r²SCAN+rVV10 was typically 25 to 40% narrower than HSE06's, which may itself be too narrow."]}, "run_times": {"this_property": ["Our DFT code, r²SCAN+rVV10 single point with Bader charges (54 atoms, 98 k-points): 17 s on 16 vCPUs (AMD EPYC)."]}}